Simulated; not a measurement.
{"series": "Ions by the loss of H from SiHBr2X, in the gas", "what_changes": "the ligand X", "about": "These values are gathered from the members' own records, and the series may have further members that aren't given here. A pair of members is compared in the methods that have both. The methods disagree on it if two put it in opposite orders, each by more than any stated margin, and it's otherwise too close to tell if one is within that margin. Signs are counted likewise. A percentage is null where the mean size is within the margin. Agreement between methods doesn't show that they're right.", "quantities": [{"quantity": "the threshold at 0 K of dissociative attachment, with the electron on what is lost, in eV", "methods_and_checks": ["A threshold is the least energy that an electron has to bring for the parts at rest, with no barrier or resonance calculated, and a negative one means that the step gives out energy. Single points in PySCF, in a triple-zeta basis with diffuse functions (quadruple zeta for CCSD(T)), on ωB97X-D3(BJ) structures, with a shared spin–orbit shift and, unless the value is vertical, zero-point energy. A member may never have been made. Each ion has the lowest form that any start reached. Other isomers weren't searched for, and may lie lower. Thresholds of attachment aren't checked against measurements."], "members": [{"member": "e⁻ + SiHFBr2 → SiFBr2 + H⁻ (X = F)", "ωB97M-V": 3.14, "PBE0-D3(BJ)": 3.09, "r²SCAN-D4": 2.99, "B2GP-PLYP-D3(BJ)": 3.28, "CCSD(T)": 3.2}, {"member": "e⁻ + SiHClBr2 → SiClBr2 + H⁻ (X = Cl)", "ωB97M-V": 3.05, "PBE0-D3(BJ)": 2.99, "r²SCAN-D4": 2.89, "B2GP-PLYP-D3(BJ)": 3.17, "CCSD(T)": 3.1}, {"member": "e⁻ + SiHBr2I → SiBr2I + H⁻ (X = I)", "ωB97M-V": 2.92, "PBE0-D3(BJ)": 2.86, "r²SCAN-D4": 2.76, "B2GP-PLYP-D3(BJ)": 3.04, "CCSD(T)": 2.97}], "agreement": {"margin": 0.05, "all methods": {"on_each_member's_sign": {"agree": 3, "disagree": 0}, "on_each_pair's_order": {"agree": 3, "disagree": 0}}, "PBE0-D3(BJ) against ωB97M-V": {"on_each_member's_sign": {"agree": 3, "disagree": 0}, "on_each_pair's_order": {"agree": 3, "disagree": 0}, "mean_difference": -0.0567, "mean_absolute_difference_as_percent_of_the_mean_size": 1.9, "mean_absolute_difference_in_changes_between_members_as_percent_of_their_mean_size": 4.5}, "r²SCAN-D4 against ωB97M-V": {"on_each_member's_sign": {"agree": 3, "disagree": 0}, "on_each_pair's_order": {"agree": 3, "disagree": 0}, "mean_difference": -0.157, "mean_absolute_difference_as_percent_of_the_mean_size": 5.2, "mean_absolute_difference_in_changes_between_members_as_percent_of_their_mean_size": 4.5}, "B2GP-PLYP-D3(BJ) against ωB97M-V": {"on_each_member's_sign": {"agree": 3, "disagree": 0}, "on_each_pair's_order": {"agree": 3, "disagree": 0}, "mean_difference": 0.127, "mean_absolute_difference_as_percent_of_the_mean_size": 4.2, "mean_absolute_difference_in_changes_between_members_as_percent_of_their_mean_size": 9.1}, "CCSD(T) against ωB97M-V": {"on_each_member's_sign": {"agree": 3, "disagree": 0}, "on_each_pair's_order": {"agree": 3, "disagree": 0}, "mean_difference": 0.0533, "mean_absolute_difference_as_percent_of_the_mean_size": 1.8, "mean_absolute_difference_in_changes_between_members_as_percent_of_their_mean_size": 4.5}}}, {"quantity": "the threshold at 0 K of dissociative ionisation, in eV", "methods_and_checks": ["A threshold is the least energy that an electron has to bring for the parts at rest, with no barrier or resonance calculated, and a negative one means that the step gives out energy. Single points in PySCF, in a triple-zeta basis with diffuse functions (quadruple zeta for CCSD(T)), on ωB97X-D3(BJ) structures, with a shared spin–orbit shift and, unless the value is vertical, zero-point energy. A member may never have been made. Each ion has the lowest form that any start reached. Other isomers weren't searched for, and may lie lower. The check that follows covers only the members that are marked as within it. On 16 measured thresholds of dissociative ionisation (of halomethanes, three hydrides and three carbonyls), ωB97M-V is off by a mean of 0.25 eV (2.1%), which passes the limit of 3% that was set beforehand, as do its trends."], "members": [{"member": "e⁻ + SiHFBr2 → SiFBr2⁺ + H + 2 e⁻ (X = F)", "ωB97M-V": 11.74, "PBE0-D3(BJ)": 11.68, "r²SCAN-D4": 11.71, "B2GP-PLYP-D3(BJ)": 11.68, "CCSD(T)": 11.81}, {"member": "e⁻ + SiHClBr2 → SiClBr2⁺ + H + 2 e⁻ (X = Cl)", "ωB97M-V": 11.41, "PBE0-D3(BJ)": 11.33, "r²SCAN-D4": 11.35, "B2GP-PLYP-D3(BJ)": 11.33, "CCSD(T)": 11.47}, {"member": "e⁻ + SiHBr2I → SiBr2I⁺ + H + 2 e⁻ (X = I)", "ωB97M-V": 11.1, "PBE0-D3(BJ)": 10.98, "r²SCAN-D4": 11.0, "B2GP-PLYP-D3(BJ)": 10.96, "CCSD(T)": 11.12}], "agreement": {"margin": 0.05, "all methods": {"on_each_member's_sign": {"agree": 3, "disagree": 0}, "on_each_pair's_order": {"agree": 3, "disagree": 0}}, "PBE0-D3(BJ) against ωB97M-V": {"on_each_member's_sign": {"agree": 3, "disagree": 0}, "on_each_pair's_order": {"agree": 3, "disagree": 0}, "mean_difference": -0.0867, "mean_absolute_difference_as_percent_of_the_mean_size": 0.8, "mean_absolute_difference_in_changes_between_members_as_percent_of_their_mean_size": 9.4}, "r²SCAN-D4 against ωB97M-V": {"on_each_member's_sign": {"agree": 3, "disagree": 0}, "on_each_pair's_order": {"agree": 3, "disagree": 0}, "mean_difference": -0.0633, "mean_absolute_difference_as_percent_of_the_mean_size": 0.6, "mean_absolute_difference_in_changes_between_members_as_percent_of_their_mean_size": 10.9}, "B2GP-PLYP-D3(BJ) against ωB97M-V": {"on_each_member's_sign": {"agree": 3, "disagree": 0}, "on_each_pair's_order": {"agree": 3, "disagree": 0}, "mean_difference": -0.0933, "mean_absolute_difference_as_percent_of_the_mean_size": 0.8, "mean_absolute_difference_in_changes_between_members_as_percent_of_their_mean_size": 12.5}, "CCSD(T) against ωB97M-V": {"on_each_member's_sign": {"agree": 3, "disagree": 0}, "on_each_pair's_order": {"agree": 3, "disagree": 0}, "mean_difference": 0.05, "mean_absolute_difference_as_percent_of_the_mean_size": 0.4, "mean_absolute_difference_in_changes_between_members_as_percent_of_their_mean_size": 7.8}}}, {"quantity": "the threshold at 0 K of dissociative attachment, with the electron on what remains, in eV", "methods_and_checks": ["A threshold is the least energy that an electron has to bring for the parts at rest, with no barrier or resonance calculated, and a negative one means that the step gives out energy. Single points in PySCF, in a triple-zeta basis with diffuse functions (quadruple zeta for CCSD(T)), on ωB97X-D3(BJ) structures, with a shared spin–orbit shift and, unless the value is vertical, zero-point energy. A member may never have been made. Each ion has the lowest form that any start reached. Other isomers weren't searched for, and may lie lower. Thresholds of attachment aren't checked against measurements."], "members": [{"member": "e⁻ + SiHFBr2 → SiFBr2⁻ + H (X = F)", "ωB97M-V": 0.83, "PBE0-D3(BJ)": 0.82, "r²SCAN-D4": 0.92, "B2GP-PLYP-D3(BJ)": 0.89, "CCSD(T)": 0.95}, {"member": "e⁻ + SiHClBr2 → SiClBr2⁻ + H (X = Cl)", "ωB97M-V": 0.66, "PBE0-D3(BJ)": 0.64, "r²SCAN-D4": 0.73, "B2GP-PLYP-D3(BJ)": 0.7, "CCSD(T)": 0.75}, {"member": "e⁻ + SiHBr2I → SiBr2I⁻ + H (X = I)", "ωB97M-V": 0.42, "PBE0-D3(BJ)": 0.41, "r²SCAN-D4": 0.48, "B2GP-PLYP-D3(BJ)": 0.45, "CCSD(T)": 0.51}], "agreement": {"margin": 0.05, "all methods": {"on_each_member's_sign": {"agree": 3, "disagree": 0}, "on_each_pair's_order": {"agree": 3, "disagree": 0}}, "PBE0-D3(BJ) against ωB97M-V": {"on_each_member's_sign": {"agree": 3, "disagree": 0}, "on_each_pair's_order": {"agree": 3, "disagree": 0}, "mean_difference": -0.0133, "mean_absolute_difference_as_percent_of_the_mean_size": 2.1, "mean_absolute_difference_in_changes_between_members_as_percent_of_their_mean_size": 2.4}, "r²SCAN-D4 against ωB97M-V": {"on_each_member's_sign": {"agree": 3, "disagree": 0}, "on_each_pair's_order": {"agree": 3, "disagree": 0}, "mean_difference": 0.0733, "mean_absolute_difference_as_percent_of_the_mean_size": 11.5, "mean_absolute_difference_in_changes_between_members_as_percent_of_their_mean_size": 7.3}, "B2GP-PLYP-D3(BJ) against ωB97M-V": {"on_each_member's_sign": {"agree": 3, "disagree": 0}, "on_each_pair's_order": {"agree": 3, "disagree": 0}, "mean_difference": 0.0433, "mean_absolute_difference_as_percent_of_the_mean_size": 6.8, "mean_absolute_difference_in_changes_between_members_as_percent_of_their_mean_size": 7.3}, "CCSD(T) against ωB97M-V": {"on_each_member's_sign": {"agree": 3, "disagree": 0}, "on_each_pair's_order": {"agree": 3, "disagree": 0}, "mean_difference": 0.1, "mean_absolute_difference_as_percent_of_the_mean_size": 15.7, "mean_absolute_difference_in_changes_between_members_as_percent_of_their_mean_size": 7.3}}}]}